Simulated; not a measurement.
{"formula": "C15H16FeO2", "space_group": "P2_1", "property": "spin–orbit splittings at the band edges", "method": {"name": "r²SCAN with spin–orbit coupling", "program": "dft", "known_error": "In our tests on 11 semiconductors with no atom heavier than tellurium, r²SCAN's split-off energies were typically 5% under the measured ones (in Carrier and Wei, arXiv:cond-mat/0403409), while its gaps are usually too narrow, and its spin splittings have had only one test against measurement (Sakano et al., arXiv:1205.3005)."}, "notes": ["The bands, and so the gap, were made self-consistent with spin–orbit coupling, with no atom moved.", "Coordinates of k are in the reciprocal axes of the conventional cell.", "The remaining notes are on the crystal's structure and ground state.", "In a crystal of molecules, the gap in r²SCAN+rVV10 was typically 35 to 45% narrower than by G₀W₀ in our tests."], "structure": {"cell": {"a": 5.629, "b": 12.446, "c": 8.517, "beta": 99.05}, "sites": [["Fe", "2a", 0.1299, 0.0006, 0.1172], ["H", "2a", 0.0399, 0.5262, 0.5927], ["H", "2a", 0.0554, 0.6959, 0.7919], ["H", "2a", 0.0381, 0.8355, 0.3689], ["H", "2a", 0.1094, 0.0623, 0.803], ["H", "2a", 0.1435, 0.7738, 0.0955], ["H", "2a", 0.1456, 0.8293, 0.5752], ["H", "2a", 0.1685, 0.6527, 0.3685], ["H", "2a", 0.2783, 0.3703, 0.8897], ["H", "2a", 0.3078, 0.5478, 0.0769], ["H", "2a", 0.2765, 0.4645, 0.4299], ["H", "2a", 0.384, 0.8933, 0.9075], ["H", "2a", 0.3528, 0.1958, 0.0801], ["H", "2a", 0.3813, 0.67, 0.5417], ["H", "2a", 0.3905, 0.3521, 0.3389], ["H", "2a", 0.3758, 0.5282, 0.7963], ["H", "2a", 0.4631, 0.9793, 0.6594], ["C", "2a", 0.0571, -0.0017, 0.8759], ["C", "2a", 0.08, 0.847, 0.0346], ["C", "2a", 0.092, 0.14, 0.2363], ["C", "2a", 0.0996, 0.05, 0.3408], ["C", "2a", 0.1458, 0.3975, 0.9597], ["C", "2a", 0.1599, 0.4913, 0.0576], ["C", "2a", 0.2054, 0.909, 0.933], ["C", "2a", 0.196, 0.8195, 0.4574], ["C", "2a", 0.2986, 0.7089, 0.4312], ["C", "2a", 0.3094, 0.1406, 0.1694], ["C", "2a", 0.3212, 0.9943, 0.3387], ["C", "2a", 0.4024, 0.8967, 0.4347], ["C", "2a", 0.4411, 0.4246, 0.4088], ["C", "2a", 0.4519, 0.0512, 0.2334], ["C", "2a", 0.4977, 0.7302, 0.3359], ["O", "2a", 0.3984, 0.1675, 0.7379], ["O", "2a", 0.4451, 0.3349, 0.658]], "relaxed_in": "r²SCAN+rVV10", "starting_structure": "a measured one from the Crystallography Open Database"}, "values": {"r²SCAN_gap_without_the_coupling_eV": 3.2, "r²SCAN_gap_with_the_coupling_eV": 3.16, "valence_top_at": "near k = (0, 0, 0.33)", "conduction_bottom_at": "near k = (0.5, 0, −0.33)", "valence_spin_splitting_meV": 7, "valence_spin_splitting_coefficient_α_eV_Å": "under 0.05", "conduction_spin_splitting_meV": 17, "conduction_spin_splitting_coefficient_α_eV_Å": 0.09}, "ground_state": {"method": "r²SCAN+rVV10", "program": "dft", "energy_above_hull_meV_per_atom": 181, "magnetic_order": "none"}, "notes_on_the_results": {"notes": ["Without the coupling, neither edge is a threefold level that lies clear of the other bands, so no split-off energy is given.", "Spins at the valence edge: the band's two branches lie 7.0 meV apart. The edge lies 0.125 Å⁻¹ from the zone-boundary point k = (0, 0, 0.5), where time reversal makes them meet, and 2.2 meV higher than the band there. Near that point they have no splitting that is linear in k, or one with a coefficient under 0.05 eV Å. The fit gives about 0.044, which is too small to be resolved here.", "Spins at the conduction edge: the band's two branches lie 17 meV apart. The edge lies 0.125 Å⁻¹ from the zone-boundary point k = (0.5, 0, −0.5), where time reversal makes them meet, and 7.2 meV lower than the band there. Near that point they part by 2αk, with a linear coefficient α of 0.09 eV Å roughly along [2 0 3] and next to nothing across it. The spins keep mostly to one axis, along [2 0 3]. Their component along it makes up 97% of their squared length, with each direction of k weighted by its splitting squared. Rashba's pattern makes up 0% of the spins' squared length, with the same weights.", "The remaining notes are on the crystal's structure and ground state.", "Its volume ends 7% smaller than in the measured structure from which it began. The calculation leaves out thermal and zero-point expansion."]}, "run_times": {"this_property": ["r²SCAN single point, 2 runs (68 atoms): 20 s (84 k-points) and 22 s (16 k-points) on 16 vCPUs.", "r²SCAN single point with band energies, 2 runs (68 atoms, 16 k-points): 16 s (bands at 34 k-points) and 67 s (bands at 72 k-points) on 16 vCPUs.", "r²SCAN+SOC single point with band energies (68 atoms, 16 k-points, with a search for the band edges over many further k-points): 3.3 min on 16 vCPUs (Intel Xeon).", "Together these used 86 vCPU-minutes."]}}